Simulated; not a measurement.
{"formula": "Cs2PbV3F12", "space_group": "C2/m", "property": "band gap", "method": {"name": "HSE06, without phonons or spin–orbit coupling, but for the values that name the coupling", "program": "dft", "known_error": "In our tests on 44 magnetic insulators of 3d metals, HSE06 missed the measured gap, mostly an edge of absorption, by 0.7 eV on average, and was usually too wide."}, "notes": ["HSE06 can hold up moments and open a false gap in a compound that is really a metal, as many with one d electron or a mixed valence are.", "That is with the moments along c, and is only an estimate, since a magnet's band edges may be other states in the two methods.", "Coordinates of k are in the reciprocal axes of the conventional cell.", "The remaining notes are on the crystal's structure and ground state.", "r²SCAN+U can choose the wrong magnetic order, or give one to a crystal that really has none.", "With a U, an order of the d orbitals can distort a crystal far more than it really does."], "caution": "The crystal's structure or ground state is in some doubt; see the notes after the results.", "structure": {"cell": {"a": 12.892, "b": 7.53, "c": 7.747, "beta": 126.3}, "sites": [["Cs", "4i", 0.3963, 0, 0.6374], ["Pb", "2a", 0, 0, 0], ["V", "2c", 0, 0, 0.5], ["V", "4e", 0.25, 0.25, 0], ["F", "4i", 0.1037, 0, 0.3799], ["F", "4i", 0.2498, 0, 0.0884], ["F", "8j", 0.1143, 0.2004, 0.7024], ["F", "8j", 0.1207, 0.2883, 0.0454]], "relaxed_in": "r²SCAN+U (U = 1 eV on V)", "starting_structure": "a calculated one from the Alexandria database"}, "values": {"band_gap_eV": 1.01, "gap_type": "direct", "valence_top_at": "zone-boundary point k = (1, 0, 0)", "conduction_bottom_at": "zone-boundary point k = (1, 0, 0)", "least_direct_gap_eV": 1.01, "band_gap_with_spin_orbit_eV": 1.01, "sizes_of_the_largest_moments_within_atomic_spheres_μB": {"V": 2.18}}, "ground_state": {"method": "r²SCAN+U", "program": "dft", "energy_above_hull_meV_per_atom": 5, "band_gap_eV": 0.29, "band_gap_with_spin_orbit_eV": 0.28, "magnetic_order": "ferromagnetic", "kind_of_order_is_decided_in_this_method": false}, "notes_on_the_results": {"notes": ["Both edges belong to the majority spin.", "Spin–orbit coupling doesn't change the gap in r²SCAN+U on this structure, and so is taken not to change HSE06's.", "The coupling changes the ground state's gap by at most a third, and on average narrows its direct gaps by under a third of the least one, so the bands are taken not to be inverted by it.", "The remaining notes are on the crystal's structure and ground state.", "The crystal's relaxation moved far from the starting structure.", "The crystal's relaxation began in space group R-3m with 18 atoms in the primitive cell, and didn't keep that symmetry.", "The magnetic order is undecided, since the lowest states are too close to rank with confidence."]}, "run_times": {"this_property": ["HSE06 single point with band energies, 2 runs (18 atoms, 3×3×3 k-mesh, bands at 5 k-points, spin-polarised): 47 to 68 s each on 16 vCPUs (Intel Xeon)."]}}